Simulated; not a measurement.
{"material": "amorphous Ca₀.₆Al₀.₄O₁.₂ on GaN", "family": "amorphous insulators on GaN and silicon carbide", "design": {"channel": "GaN", "host": "Ca", "guest": "Al", "share": 0.4, "nitrogen": 0}, "what": "one periodic stack of amorphous Ca₀.₆Al₀.₄O₁.₂ and GaN(0001), with two interfaces", "formula": "Al22Ca33Ga120H18N120O75", "method": "Quenched from the melt with the learned potential PET-MAD, and partly relaxed in r²SCAN with the channel's inner planes held. The barriers use this stack's line-up, HSE06 edges for the channel, and dielectric-dependent PBE0 edges for the vibrating glass. The channel is two mirrored halves, whose backs are capped with hydrogen and face each other across a gap.", "check_against_measurements": {"summary": "Barriers for holes were compared with 18 photoemission values from three groups, mostly of simple oxides on GaN. A change of insulator within one group's values was 0.63 eV off, against 1.03 eV for predicting no change, but among the metal oxides alone it was hardly better than predicting no change. Barriers for electrons failed the same check (1.6 eV off, no better than no change), and oxynitrides, the interface's own dipole and the other properties are unchecked.", "properties": {"barrier for holes": {"bar": "missed, with an error in a change of 0.63 eV, where 0.5 was allowed and predicting no change gives 1.03", "least_change_taken_as_resolved": "0.65 eV"}}, "failed": {"barrier for electrons": "an error in a change of 1.63 eV, against a bar of 0.50 and 1.60 for predicting no change"}}, "known_limit": "Against 12 measured cases on GaN and SiC, ten of this method's conduction edges were within about 0.8 eV, as often high as low. MgO's was about 3 eV too low, and that of an oxide of Al and Ti 1.5 eV too high. So a change in the barrier for electrons between insulators was no better than predicting none.", "caveats": ["By our own rule, a cell is partly crystallised if its cations' strongest Bragg peak is over half a perfect crystal's. Glassy ones have 0.15 to 0.4 of it, and some lie between.", "The hybrid's gaps of these glasses can miss those of real films by about 2 eV either way. Silica's is 9.9 eV against a measured 8.9 (Afanas'ev and Stesmans, 2000), and MgO's barriers on GaN are 2.3 eV for holes and 0.1 for electrons, against a measured 1.2 and 2.8 (Supardan and colleagues, 2019)."], "quench_ps": 13.8, "partly_crystallised": false, "strongest_bragg_peak_of_the_cations": 0.163, "barriers_ev": {"electrons": 1.916, "holes": 0.922}, "r2scan_gap_at_one_k_point_ev": 1.774, "largest_force_left_ev_angstrom": 0.142, "structure_from_learned_potential": {"lattice_angstrom": [[9.567, 5.524, 0.0], [-9.567, 5.524, 0.0], [0.0, 0.0, 49.275]], "sites_fractional": [["Ga", 0.998, 0.496, 0.5694], ["Ga", 0.1664, 0.8327, 0.5621], ["Ga", 0.0016, 0.0024, 0.5674], ["Ga", 0.1684, 0.3306, 0.5729], ["Ga", 0.3349, 0.6651, 0.5743], ["Ga", 0.3316, 0.1647, 0.5697], ["Ga", 0.5024, 0.501, 0.571], ["Ga", 0.6694, 0.8316, 0.569], ["Ga", 0.5015, 0.9985, 0.5614], ["Ga", 0.6607, 0.3321, 0.5688], ["Ga", 0.832, 0.6631, 0.5708], ["Ga", 0.8345, 0.1655, 0.571], ["N", 0.1689, 0.665, 0.5579], ["N", 0.3344, 0.9976, 0.5544], ["N", 0.1683, 0.167, 0.5558], ["N", 0.3335, 0.502, 0.5582], ["N", 0.4987, 0.8291, 0.5573], ["N", 0.496, 0.3309, 0.5562], ["N", 0.6696, 0.6662, 0.5561], ["N", 0.8326, 0.002, 0.5558], ["N", 0.6676, 0.1668, 0.5559], ["N", 0.831, 0.4985, 0.5564], ["N", 0.9986, 0.83, 0.5557], ["N", 0.0015, 0.3307, 0.5572], ["Ga", 0.1675, 0.664, 0.5167], ["Ga", 0.3333, 0.0017, 0.5146], ["Ga", 0.1672, 0.168, 0.5168], ["Ga", 0.3331, 0.4995, 0.5183], ["Ga", 0.4994, 0.8295, 0.5165], ["Ga", 0.4994, 0.3338, 0.5169], ["Ga", 0.6668, 0.6656, 0.517], ["Ga", 0.8329, 0.0008, 0.5167], ["Ga", 0.6697, 0.1693, 0.5159], ["Ga", 0.8332, 0.5006, 0.517], ["Ga", 0.9973, 0.8324, 0.5158], ["Ga", 0.0011, 0.3322, 0.5176], ["N", 0.0, 0.5, 0.5037], ["N", 0.1667, 0.8333, 0.5037], ["N", 0.0, 0.0, 0.5037], ["N", 0.1667, 0.3333, 0.5037], ["N", 0.3333, 0.6667, 0.5037], ["N", 0.3333, 0.1667, 0.5037], ["N", 0.5, 0.5, 0.5037], ["N", 0.6667, 0.8333, 0.5037], ["N", 0.5, 0.0, 0.5037], ["N", 0.6667, 0.3333, 0.5037], ["N", 0.8333, 0.6667, 0.5037], ["N", 0.8333, 0.1667, 0.5037], ["Ga", 0.0, 0.5, 0.464], ["Ga", 0.1667, 0.8333, 0.464], ["Ga", 0.0, 0.0, 0.464], ["Ga", 0.1667, 0.3333, 0.464], ["Ga", 0.3333, 0.6667, 0.464], ["Ga", 0.3333, 0.1667, 0.464], ["Ga", 0.5, 0.5, 0.464], ["Ga", 0.6667, 0.8333, 0.464], ["Ga", 0.5, 0.0, 0.464], ["Ga", 0.6667, 0.3333, 0.464], ["Ga", 0.8333, 0.6667, 0.464], ["Ga", 0.8333, 0.1667, 0.464], ["N", 0.1667, 0.6667, 0.451], ["N", 0.3333, 1.0, 0.451], ["N", 0.1667, 0.1667, 0.451], ["N", 0.3333, 0.5, 0.451], ["N", 0.5, 0.8333, 0.451], ["N", 0.5, 0.3333, 0.451], ["N", 0.6667, 0.6667, 0.451], ["N", 0.8333, 1.0, 0.451], ["N", 0.6667, 0.1667, 0.451], ["N", 0.8333, 0.5, 0.451], ["N", 0.0, 0.8333, 0.451], ["N", 1.0, 0.3333, 0.451], ["Ga", 0.1667, 0.6667, 0.4113], ["Ga", 0.3333, 1.0, 0.4113], ["Ga", 0.1667, 0.1667, 0.4113], ["Ga", 0.3333, 0.5, 0.4113], ["Ga", 0.5, 0.8333, 0.4113], ["Ga", 0.5, 0.3333, 0.4113], ["Ga", 0.6667, 0.6667, 0.4113], ["Ga", 0.8333, 1.0, 0.4113], ["Ga", 0.6667, 0.1667, 0.4113], ["Ga", 0.8333, 0.5, 0.4113], ["Ga", 0.0, 0.8333, 0.4113], ["Ga", 1.0, 0.3333, 0.4113], ["N", 0.0, 0.5, 0.3983], ["N", 0.1667, 0.8333, 0.3983], ["N", 0.0, 0.0, 0.3983], ["N", 0.1667, 0.3333, 0.3983], ["N", 0.3333, 0.6667, 0.3983], ["N", 0.3333, 0.1667, 0.3983], ["N", 0.5, 0.5, 0.3983], ["N", 0.6667, 0.8333, 0.3983], ["N", 0.5, 0.0, 0.3983], ["N", 0.6667, 0.3333, 0.3983], ["N", 0.8333, 0.6667, 0.3983], ["N", 0.8333, 0.1667, 0.3983], ["Ga", 0.0, 0.5, 0.3586], ["Ga", 0.1667, 0.8333, 0.3586], ["Ga", 0.0, 0.0, 0.3586], ["Ga", 0.1667, 0.3333, 0.3586], ["Ga", 0.3333, 0.6667, 0.3586], ["Ga", 0.3333, 0.1667, 0.3586], ["Ga", 0.5, 0.5, 0.3586], ["Ga", 0.6667, 0.8333, 0.3586], ["Ga", 0.5, 0.0, 0.3586], ["Ga", 0.6667, 0.3333, 0.3586], ["Ga", 0.8333, 0.6667, 0.3586], ["Ga", 0.8333, 0.1667, 0.3586], ["N", 0.1667, 0.6667, 0.3456], ["N", 0.3333, 1.0, 0.3456], ["N", 0.1667, 0.1667, 0.3456], ["N", 0.3333, 0.5, 0.3456], ["N", 0.5, 0.8333, 0.3456], ["N", 0.5, 0.3333, 0.3456], ["N", 0.6667, 0.6667, 0.3456], ["N", 0.8333, 1.0, 0.3456], ["N", 0.6667, 0.1667, 0.3456], ["N", 0.8333, 0.5, 0.3456], ["N", 0.0, 0.8333, 0.3456], ["N", 1.0, 0.3333, 0.3456], ["H", 0.3333, 1.0, 0.3249], ["H", 0.1667, 0.1667, 0.3249], ["H", 0.3333, 0.5, 0.3249], ["H", 0.5, 0.8333, 0.3249], ["H", 0.6667, 0.6667, 0.3249], ["H", 0.6667, 0.1667, 0.3249], ["H", 0.8333, 0.5, 0.3249], ["H", 0.0, 0.8333, 0.3249], ["H", 1.0, 0.3333, 0.3249], ["Ga", 0.9985, 0.5019, 0.0019], ["Ga", 0.1667, 0.8328, 0.9975], ["Ga", 0.0005, 0.0019, 0.0006], ["Ga", 0.1677, 0.3356, 0.0009], ["Ga", 0.3381, 0.6724, 0.9999], ["Ga", 0.3315, 0.1642, 0.0001], ["Ga", 0.4989, 0.4992, 0.9971], ["Ga", 0.67, 0.8361, 0.9999], ["Ga", 0.501, 0.0028, 0.002], ["Ga", 0.6664, 0.3352, 0.0029], ["Ga", 0.8311, 0.6673, 0.9997], ["Ga", 0.836, 0.1693, 0.0012], ["N", 0.168, 0.6687, 0.0128], ["N", 0.3309, 0.9984, 0.0131], ["N", 0.1658, 0.167, 0.0134], ["N", 0.3352, 0.5024, 0.0125], ["N", 0.5046, 0.8372, 0.0134], ["N", 0.4976, 0.3329, 0.0127], ["N", 0.6644, 0.6661, 0.0123], ["N", 0.8359, 0.0029, 0.0133], ["N", 0.6703, 0.1699, 0.0141], ["N", 0.832, 0.5027, 0.0143], ["N", 0.9999, 0.8347, 0.0119], ["N", 0.0006, 0.3349, 0.0135], ["Ga", 0.1676, 0.6678, 0.0524], ["Ga", 0.3322, 0.9994, 0.0526], ["Ga", 0.1666, 0.1666, 0.0529], ["Ga", 0.3344, 0.5007, 0.0522], ["Ga", 0.5007, 0.8334, 0.0528], ["Ga", 0.499, 0.3337, 0.0525], ["Ga", 0.666, 0.666, 0.0521], ["Ga", 0.8336, 0.0, 0.0529], ["Ga", 0.6673, 0.1669, 0.0534], ["Ga", 0.8335, 0.5009, 0.0534], ["Ga", 0.0004, 0.8333, 0.0521], ["Ga", 0.0003, 0.3335, 0.0531], ["N", 0.0, 0.5, 0.0657], ["N", 0.1667, 0.8333, 0.0657], ["N", 0.0, 0.0, 0.0657], ["N", 0.1667, 0.3333, 0.0657], ["N", 0.3333, 0.6667, 0.0657], ["N", 0.3333, 0.1667, 0.0657], ["N", 0.5, 0.5, 0.0657], ["N", 0.6667, 0.8333, 0.0657], ["N", 0.5, 0.0, 0.0657], ["N", 0.6667, 0.3333, 0.0657], ["N", 0.8333, 0.6667, 0.0657], ["N", 0.8333, 0.1667, 0.0657], ["Ga", 0.0, 0.5, 0.1054], ["Ga", 0.1667, 0.8333, 0.1054], ["Ga", 0.0, 0.0, 0.1054], ["Ga", 0.1667, 0.3333, 0.1054], ["Ga", 0.3333, 0.6667, 0.1054], ["Ga", 0.3333, 0.1667, 0.1054], ["Ga", 0.5, 0.5, 0.1054], ["Ga", 0.6667, 0.8333, 0.1054], ["Ga", 0.5, 0.0, 0.1054], ["Ga", 0.6667, 0.3333, 0.1054], ["Ga", 0.8333, 0.6667, 0.1054], ["Ga", 0.8333, 0.1667, 0.1054], ["N", 0.1667, 0.6667, 0.1184], ["N", 0.3333, 1.0, 0.1184], ["N", 0.1667, 0.1667, 0.1184], ["N", 0.3333, 0.5, 0.1184], ["N", 0.5, 0.8333, 0.1184], ["N", 0.5, 0.3333, 0.1184], ["N", 0.6667, 0.6667, 0.1184], ["N", 0.8333, 1.0, 0.1184], ["N", 0.6667, 0.1667, 0.1184], ["N", 0.8333, 0.5, 0.1184], ["N", 0.0, 0.8333, 0.1184], ["N", 1.0, 0.3333, 0.1184], ["Ga", 0.1667, 0.6667, 0.1581], ["Ga", 0.3333, 1.0, 0.1581], ["Ga", 0.1667, 0.1667, 0.1581], ["Ga", 0.3333, 0.5, 0.1581], ["Ga", 0.5, 0.8333, 0.1581], ["Ga", 0.5, 0.3333, 0.1581], ["Ga", 0.6667, 0.6667, 0.1581], ["Ga", 0.8333, 1.0, 0.1581], ["Ga", 0.6667, 0.1667, 0.1581], ["Ga", 0.8333, 0.5, 0.1581], ["Ga", 0.0, 0.8333, 0.1581], ["Ga", 1.0, 0.3333, 0.1581], ["N", 0.0, 0.5, 0.1711], ["N", 0.1667, 0.8333, 0.1711], ["N", 0.0, 0.0, 0.1711], ["N", 0.1667, 0.3333, 0.1711], ["N", 0.3333, 0.6667, 0.1711], ["N", 0.3333, 0.1667, 0.1711], ["N", 0.5, 0.5, 0.1711], ["N", 0.6667, 0.8333, 0.1711], ["N", 0.5, 0.0, 0.1711], ["N", 0.6667, 0.3333, 0.1711], ["N", 0.8333, 0.6667, 0.1711], ["N", 0.8333, 0.1667, 0.1711], ["Ga", 0.0, 0.5, 0.2108], ["Ga", 0.1667, 0.8333, 0.2108], ["Ga", 0.0, 0.0, 0.2108], ["Ga", 0.1667, 0.3333, 0.2108], ["Ga", 0.3333, 0.6667, 0.2108], ["Ga", 0.3333, 0.1667, 0.2108], ["Ga", 0.5, 0.5, 0.2108], ["Ga", 0.6667, 0.8333, 0.2108], ["Ga", 0.5, 0.0, 0.2108], ["Ga", 0.6667, 0.3333, 0.2108], ["Ga", 0.8333, 0.6667, 0.2108], ["Ga", 0.8333, 0.1667, 0.2108], ["N", 0.1667, 0.6667, 0.2238], ["N", 0.3333, 1.0, 0.2238], ["N", 0.1667, 0.1667, 0.2238], ["N", 0.3333, 0.5, 0.2238], ["N", 0.5, 0.8333, 0.2238], ["N", 0.5, 0.3333, 0.2238], ["N", 0.6667, 0.6667, 0.2238], ["N", 0.8333, 1.0, 0.2238], ["N", 0.6667, 0.1667, 0.2238], ["N", 0.8333, 0.5, 0.2238], ["N", 0.0, 0.8333, 0.2238], ["N", 1.0, 0.3333, 0.2238], ["H", 0.3333, 1.0, 0.2445], ["H", 0.1667, 0.1667, 0.2445], ["H", 0.3333, 0.5, 0.2445], ["H", 0.5, 0.8333, 0.2445], ["H", 0.6667, 0.6667, 0.2445], ["H", 0.6667, 0.1667, 0.2445], ["H", 0.8333, 0.5, 0.2445], ["H", 0.0, 0.8333, 0.2445], ["H", 1.0, 0.3333, 0.2445], ["Al", 0.714, 0.3348, 0.8983], ["O", 0.3417, 0.674, 0.6115], ["Ca", 0.9997, 0.8237, 0.9367], ["Ca", 0.3592, 0.0823, 0.817], ["Al", 0.8389, 0.5555, 0.7858], ["O", 0.3541, 0.3882, 0.8593], ["O", 0.6407, 0.1797, 0.918], ["O", 0.6514, 0.882, 0.7901], ["O", 0.7211, 0.6161, 0.79], ["O", 0.4751, 0.9268, 0.6473], ["O", 0.4071, 0.6478, 0.6681], ["Al", 0.2185, 0.9033, 0.873], ["O", 0.6284, 0.436, 0.6987], ["Al", 0.8059, 0.5751, 0.7016], ["O", 0.5281, 0.298, 0.8347], ["O", 0.9729, 0.4837, 0.6058], ["O", 0.4292, 0.3191, 0.655], ["Ca", 0.6691, 0.0317, 0.8873], ["Ca", 0.7322, 0.4989, 0.8491], ["Ca", 0.6451, 0.2573, 0.798], ["O", 0.2762, 0.8189, 0.8941], ["Ca", 0.6363, 0.7182, 0.8215], ["O", 0.5674, 0.3604, 0.8908], ["O", 0.3066, 0.1665, 0.9631], ["Ca", 0.3621, 0.8759, 0.9385], ["Ca", 0.0118, 0.8275, 0.8173], ["Al", 0.9221, 0.4249, 0.7384], ["O", 0.703, 0.8536, 0.963], ["O", 0.8126, 0.1752, 0.805], ["O", 0.151, 0.0457, 0.8051], ["O", 0.5068, 0.1471, 0.6805], ["O", 0.1809, 0.3128, 0.609], ["O", 0.8451, 0.6839, 0.6091], ["O", 0.0807, 0.9115, 0.8921], ["O", 0.8124, 0.1478, 0.9623], ["O", 0.6453, 0.8641, 0.7261], ["O", 0.4713, 0.5589, 0.7419], ["O", 0.1231, 0.8363, 0.7354], ["O", 0.9998, 0.0247, 0.96], ["Al", 0.8319, 0.0072, 0.9473], ["O", 0.1955, 0.6984, 0.6596], ["O", 0.7107, 0.9517, 0.8466], ["O", 0.0627, 0.1306, 0.8651], ["Ca", 0.5057, 0.9104, 0.7514], ["Ca", 0.3535, 0.7841, 0.8178], ["O", 0.8374, 0.6483, 0.9625], ["O", 0.3142, 0.1071, 0.8718], ["O", 0.511, 0.8304, 0.9084], ["O", 0.2032, 0.2038, 0.9156], ["Ca", 0.216, 0.1295, 0.7623], ["O", 0.8095, 0.3901, 0.6505], ["O", 0.7878, 0.3057, 0.8703], ["Al", 0.518, 0.9896, 0.6819], ["O", 0.1248, 0.9336, 0.6572], ["O", 0.1447, 0.4208, 0.843], ["O", 0.5011, 0.494, 0.9601], ["O", 0.3976, 0.5775, 0.81], ["Ca", 0.694, 0.7543, 0.7596], ["O", 0.9397, 0.9598, 0.7539], ["Ca", 0.7571, 0.2831, 0.6897], ["Ca", 0.4767, 0.1471, 0.6331], ["O", 0.8107, 0.1761, 0.6083], ["Ca", 0.8648, 0.9165, 0.8713], ["Al", 0.9572, 0.8609, 0.6704], ["Al", 0.1608, 0.0938, 0.8873], ["Al", 0.1658, 0.1802, 0.9505], ["O", 0.8788, 0.2496, 0.7312], ["O", 0.3521, 0.69, 0.9629], ["O", 0.3957, 0.888, 0.7068], ["Al", 0.4679, 0.2861, 0.6879], ["Ca", 0.4836, 0.32, 0.9365], ["O", 0.1014, 0.5528, 0.7447], ["Ca", 0.246, 0.9865, 0.6987], ["Ca", 0.8395, 0.0322, 0.7105], ["O", 0.8239, 0.4848, 0.9169], ["O", 0.5267, 0.508, 0.6069], ["O", 0.4439, 0.2052, 0.7753], ["Ca", 0.1635, 0.5111, 0.9454], ["O", 0.7013, 0.0615, 0.6806], ["O", 0.271, 0.5552, 0.9066], ["O", 0.6612, 0.3169, 0.6061], ["Ca", 0.6648, 0.49, 0.636], ["Al", 0.8405, 0.8389, 0.6174], ["O", 0.7914, 0.4245, 0.7602], ["O", 0.1667, 0.8343, 0.9605], ["Ca", 0.1545, 0.2289, 0.8225], ["Al", 0.3283, 0.5197, 0.8421], ["Al", 0.6785, 0.0083, 0.8153], ["O", 0.3935, 0.6861, 0.8568], ["O", 0.0115, 0.6938, 0.7828], ["Al", 0.3552, 0.741, 0.6449], ["O", 0.8353, 0.4645, 0.8153], ["O", 0.1538, 0.3203, 0.9634], ["Al", 0.4425, 0.2912, 0.8644], ["O", 0.1494, 0.2841, 0.7777], ["O", 0.6908, 0.8388, 0.6055], ["Ca", 0.1522, 0.3481, 0.8857], ["O", 0.8324, 0.0007, 0.9124], ["Ca", 0.7093, 0.9907, 0.6376], ["O", 0.9882, 0.9801, 0.6037], ["O", 0.8598, 0.6729, 0.6711], ["Ca", 0.0015, 0.6363, 0.6402], ["O", 0.5179, 0.0374, 0.9654], ["O", 0.3049, 0.7665, 0.7721], ["O", 0.9929, 0.943, 0.7019], ["Ca", 0.5552, 0.6655, 0.7029], ["Al", 0.9679, 0.8498, 0.7326], ["Ca", 0.5362, 0.3921, 0.7473], ["Al", 0.6705, 0.1718, 0.9522], ["Ca", 0.1647, 0.1207, 0.6299], ["O", 0.8105, 0.6886, 0.7271], ["Al", 0.1392, 0.719, 0.7593], ["Ca", 0.9228, 0.3479, 0.8349], ["O", 0.5223, 0.0157, 0.8135], ["Ca", 0.226, 0.656, 0.7005], ["Ca", 0.9248, 0.1487, 0.7696], ["Ca", 0.3552, 0.4769, 0.6327], ["Ca", 0.5253, 0.6849, 0.9387], ["Al", 0.3603, 0.7176, 0.8898], ["O", 0.9755, 0.4884, 0.9649], ["O", 0.3194, 0.108, 0.6041], ["O", 0.2105, 0.8587, 0.8393], ["O", 0.3526, 0.2167, 0.7152], ["Al", 0.834, 0.496, 0.9515], ["O", 0.6831, 0.3339, 0.964], ["O", 0.8432, 0.8945, 0.6512], ["O", 0.9067, 0.4967, 0.7071], ["Al", 0.824, 0.336, 0.6183], ["O", 0.8157, 0.7304, 0.8466], ["Ca", 0.2885, 0.5153, 0.7691]]}, "structure_after_r2scan": {"lattice_angstrom": [[9.567, 5.524, 0.0], [-9.567, 5.524, 0.0], [0.0, 0.0, 49.275]], "sites_fractional": [["Ga", 0.9966, 0.4942, 0.5696], ["Ga", 0.166, 0.8327, 0.5628], ["Ga", 0.0016, 0.0023, 0.5673], ["Ga", 0.1691, 0.3306, 0.5731], ["Ga", 0.334, 0.6653, 0.5731], ["Ga", 0.3318, 0.1646, 0.57], ["Ga", 0.5025, 0.5004, 0.5709], ["Ga", 0.6695, 0.8307, 0.5688], ["Ga", 0.5014, 0.9986, 0.562], ["Ga", 0.6605, 0.3321, 0.569], ["Ga", 0.8319, 0.6628, 0.5708], ["Ga", 0.8331, 0.1639, 0.5715], ["N", 0.1665, 0.664, 0.5575], ["N", 0.334, 0.9972, 0.5546], ["N", 0.1687, 0.1669, 0.5559], ["N", 0.3336, 0.5014, 0.5579], ["N", 0.4997, 0.8299, 0.5569], ["N", 0.4959, 0.3304, 0.5561], ["N", 0.6697, 0.6656, 0.5559], ["N", 0.8327, 0.0019, 0.5558], ["N", 0.6676, 0.1668, 0.556], ["N", 0.8308, 0.4984, 0.5564], ["N", 0.9983, 0.8298, 0.5557], ["N", 0.0008, 0.3292, 0.5575], ["Ga", 0.1669, 0.664, 0.5168], ["Ga", 0.3333, 0.0016, 0.515], ["Ga", 0.1674, 0.1682, 0.517], ["Ga", 0.3331, 0.4992, 0.5183], ["Ga", 0.4997, 0.8301, 0.5165], ["Ga", 0.4994, 0.3337, 0.5171], ["Ga", 0.6669, 0.6655, 0.517], ["Ga", 0.833, 0.0011, 0.5168], ["Ga", 0.6696, 0.1692, 0.5162], ["Ga", 0.833, 0.5006, 0.5171], ["Ga", 0.9974, 0.8324, 0.516], ["Ga", 0.0009, 0.3319, 0.5179], ["N", 0.0, 0.5, 0.5037], ["N", 0.1667, 0.8333, 0.5037], ["N", 0.0, 0.0, 0.5037], ["N", 0.1667, 0.3333, 0.5037], ["N", 0.3333, 0.6667, 0.5037], ["N", 0.3333, 0.1667, 0.5037], ["N", 0.5, 0.5, 0.5037], ["N", 0.6667, 0.8333, 0.5037], ["N", 0.5, 0.0, 0.5037], ["N", 0.6667, 0.3333, 0.5037], ["N", 0.8333, 0.6667, 0.5037], ["N", 0.8333, 0.1667, 0.5037], ["Ga", 0.0, 0.5, 0.464], ["Ga", 0.1667, 0.8333, 0.464], ["Ga", 0.0, 0.0, 0.464], ["Ga", 0.1667, 0.3333, 0.464], ["Ga", 0.3333, 0.6667, 0.464], ["Ga", 0.3333, 0.1667, 0.464], ["Ga", 0.5, 0.5, 0.464], ["Ga", 0.6667, 0.8333, 0.464], ["Ga", 0.5, 0.0, 0.464], ["Ga", 0.6667, 0.3333, 0.464], ["Ga", 0.8333, 0.6667, 0.464], ["Ga", 0.8333, 0.1667, 0.464], ["N", 0.1667, 0.6667, 0.451], ["N", 0.3333, 1.0, 0.451], ["N", 0.1667, 0.1667, 0.451], ["N", 0.3333, 0.5, 0.451], ["N", 0.5, 0.8333, 0.451], ["N", 0.5, 0.3333, 0.451], ["N", 0.6667, 0.6667, 0.451], ["N", 0.8333, 1.0, 0.451], ["N", 0.6667, 0.1667, 0.451], ["N", 0.8333, 0.5, 0.451], ["N", 0.0, 0.8333, 0.451], ["N", 1.0, 0.3333, 0.451], ["Ga", 0.1667, 0.6667, 0.4113], ["Ga", 0.3333, 1.0, 0.4113], ["Ga", 0.1667, 0.1667, 0.4113], ["Ga", 0.3333, 0.5, 0.4113], ["Ga", 0.5, 0.8333, 0.4113], ["Ga", 0.5, 0.3333, 0.4113], ["Ga", 0.6667, 0.6667, 0.4113], ["Ga", 0.8333, 1.0, 0.4113], ["Ga", 0.6667, 0.1667, 0.4113], ["Ga", 0.8333, 0.5, 0.4113], ["Ga", 0.0, 0.8333, 0.4113], ["Ga", 1.0, 0.3333, 0.4113], ["N", 0.0, 0.5, 0.3983], ["N", 0.1667, 0.8333, 0.3983], ["N", 0.0, 0.0, 0.3983], ["N", 0.1667, 0.3333, 0.3983], ["N", 0.3333, 0.6667, 0.3983], ["N", 0.3333, 0.1667, 0.3983], ["N", 0.5, 0.5, 0.3983], ["N", 0.6667, 0.8333, 0.3983], ["N", 0.5, 0.0, 0.3983], ["N", 0.6667, 0.3333, 0.3983], ["N", 0.8333, 0.6667, 0.3983], ["N", 0.8333, 0.1667, 0.3983], ["Ga", 0.0, 0.5, 0.3586], ["Ga", 0.1667, 0.8333, 0.3586], ["Ga", 0.0, 0.0, 0.3586], ["Ga", 0.1667, 0.3333, 0.3586], ["Ga", 0.3333, 0.6667, 0.3586], ["Ga", 0.3333, 0.1667, 0.3586], ["Ga", 0.5, 0.5, 0.3586], ["Ga", 0.6667, 0.8333, 0.3586], ["Ga", 0.5, 0.0, 0.3586], ["Ga", 0.6667, 0.3333, 0.3586], ["Ga", 0.8333, 0.6667, 0.3586], ["Ga", 0.8333, 0.1667, 0.3586], ["N", 0.1667, 0.6667, 0.3456], ["N", 0.3333, 1.0, 0.3456], ["N", 0.1667, 0.1667, 0.3456], ["N", 0.3333, 0.5, 0.3456], ["N", 0.5, 0.8333, 0.3456], ["N", 0.5, 0.3333, 0.3456], ["N", 0.6667, 0.6667, 0.3456], ["N", 0.8333, 1.0, 0.3456], ["N", 0.6667, 0.1667, 0.3456], ["N", 0.8333, 0.5, 0.3456], ["N", 0.0, 0.8333, 0.3456], ["N", 1.0, 0.3333, 0.3456], ["H", 0.3333, 1.0, 0.3249], ["H", 0.1667, 0.1667, 0.3249], ["H", 0.3333, 0.5, 0.3249], ["H", 0.5, 0.8333, 0.3249], ["H", 0.6667, 0.6667, 0.3249], ["H", 0.6667, 0.1667, 0.3249], ["H", 0.8333, 0.5, 0.3249], ["H", 0.0, 0.8333, 0.3249], ["H", 1.0, 0.3333, 0.3249], ["Ga", 0.9981, 0.5017, 0.002], ["Ga", 0.1656, 0.8327, 0.9974], ["Ga", 0.0007, 0.0016, 0.0006], ["Ga", 0.1677, 0.3345, 0.0011], ["Ga", 0.3374, 0.6722, 0.0001], ["Ga", 0.3316, 0.1643, 0.9998], ["Ga", 0.4991, 0.4996, 0.9975], ["Ga", 0.6698, 0.8358, 0.0002], ["Ga", 0.5018, 0.0036, 0.0012], ["Ga", 0.6665, 0.335, 0.0028], ["Ga", 0.8313, 0.6682, 0.0], ["Ga", 0.8363, 0.1686, 0.001], ["N", 0.1674, 0.6688, 0.0129], ["N", 0.3319, 0.9987, 0.0128], ["N", 0.1661, 0.1664, 0.0135], ["N", 0.3348, 0.5022, 0.0126], ["N", 0.5045, 0.8381, 0.0132], ["N", 0.498, 0.3327, 0.0126], ["N", 0.6645, 0.6664, 0.0127], ["N", 0.8364, 0.003, 0.0134], ["N", 0.6707, 0.1698, 0.0139], ["N", 0.8317, 0.5025, 0.0143], ["N", 0.0001, 0.8353, 0.0122], ["N", 0.0004, 0.3344, 0.0135], ["Ga", 0.1674, 0.6679, 0.0524], ["Ga", 0.3324, 0.9994, 0.0523], ["Ga", 0.1666, 0.1665, 0.0528], ["Ga", 0.3342, 0.5007, 0.0522], ["Ga", 0.5007, 0.8338, 0.0527], ["Ga", 0.499, 0.3337, 0.0524], ["Ga", 0.6659, 0.666, 0.0522], ["Ga", 0.8338, 0.0001, 0.0529], ["Ga", 0.6672, 0.1668, 0.0532], ["Ga", 0.8333, 0.5009, 0.0534], ["Ga", 0.0005, 0.8335, 0.0521], ["Ga", 0.0002, 0.3334, 0.053], ["N", 0.0, 0.5, 0.0657], ["N", 0.1667, 0.8333, 0.0657], ["N", 0.0, 0.0, 0.0657], ["N", 0.1667, 0.3333, 0.0657], ["N", 0.3333, 0.6667, 0.0657], ["N", 0.3333, 0.1667, 0.0657], ["N", 0.5, 0.5, 0.0657], ["N", 0.6667, 0.8333, 0.0657], ["N", 0.5, 0.0, 0.0657], ["N", 0.6667, 0.3333, 0.0657], ["N", 0.8333, 0.6667, 0.0657], ["N", 0.8333, 0.1667, 0.0657], ["Ga", 0.0, 0.5, 0.1054], ["Ga", 0.1667, 0.8333, 0.1054], ["Ga", 0.0, 0.0, 0.1054], ["Ga", 0.1667, 0.3333, 0.1054], ["Ga", 0.3333, 0.6667, 0.1054], ["Ga", 0.3333, 0.1667, 0.1054], ["Ga", 0.5, 0.5, 0.1054], ["Ga", 0.6667, 0.8333, 0.1054], ["Ga", 0.5, 0.0, 0.1054], ["Ga", 0.6667, 0.3333, 0.1054], ["Ga", 0.8333, 0.6667, 0.1054], ["Ga", 0.8333, 0.1667, 0.1054], ["N", 0.1667, 0.6667, 0.1184], ["N", 0.3333, 1.0, 0.1184], ["N", 0.1667, 0.1667, 0.1184], ["N", 0.3333, 0.5, 0.1184], ["N", 0.5, 0.8333, 0.1184], ["N", 0.5, 0.3333, 0.1184], ["N", 0.6667, 0.6667, 0.1184], ["N", 0.8333, 1.0, 0.1184], ["N", 0.6667, 0.1667, 0.1184], ["N", 0.8333, 0.5, 0.1184], ["N", 0.0, 0.8333, 0.1184], ["N", 1.0, 0.3333, 0.1184], ["Ga", 0.1667, 0.6667, 0.1581], ["Ga", 0.3333, 1.0, 0.1581], ["Ga", 0.1667, 0.1667, 0.1581], ["Ga", 0.3333, 0.5, 0.1581], ["Ga", 0.5, 0.8333, 0.1581], ["Ga", 0.5, 0.3333, 0.1581], ["Ga", 0.6667, 0.6667, 0.1581], ["Ga", 0.8333, 1.0, 0.1581], ["Ga", 0.6667, 0.1667, 0.1581], ["Ga", 0.8333, 0.5, 0.1581], ["Ga", 0.0, 0.8333, 0.1581], ["Ga", 1.0, 0.3333, 0.1581], ["N", 0.0, 0.5, 0.1711], ["N", 0.1667, 0.8333, 0.1711], ["N", 0.0, 0.0, 0.1711], ["N", 0.1667, 0.3333, 0.1711], ["N", 0.3333, 0.6667, 0.1711], ["N", 0.3333, 0.1667, 0.1711], ["N", 0.5, 0.5, 0.1711], ["N", 0.6667, 0.8333, 0.1711], ["N", 0.5, 0.0, 0.1711], ["N", 0.6667, 0.3333, 0.1711], ["N", 0.8333, 0.6667, 0.1711], ["N", 0.8333, 0.1667, 0.1711], ["Ga", 0.0, 0.5, 0.2108], ["Ga", 0.1667, 0.8333, 0.2108], ["Ga", 0.0, 0.0, 0.2108], ["Ga", 0.1667, 0.3333, 0.2108], ["Ga", 0.3333, 0.6667, 0.2108], ["Ga", 0.3333, 0.1667, 0.2108], ["Ga", 0.5, 0.5, 0.2108], ["Ga", 0.6667, 0.8333, 0.2108], ["Ga", 0.5, 0.0, 0.2108], ["Ga", 0.6667, 0.3333, 0.2108], ["Ga", 0.8333, 0.6667, 0.2108], ["Ga", 0.8333, 0.1667, 0.2108], ["N", 0.1667, 0.6667, 0.2238], ["N", 0.3333, 1.0, 0.2238], ["N", 0.1667, 0.1667, 0.2238], ["N", 0.3333, 0.5, 0.2238], ["N", 0.5, 0.8333, 0.2238], ["N", 0.5, 0.3333, 0.2238], ["N", 0.6667, 0.6667, 0.2238], ["N", 0.8333, 1.0, 0.2238], ["N", 0.6667, 0.1667, 0.2238], ["N", 0.8333, 0.5, 0.2238], ["N", 0.0, 0.8333, 0.2238], ["N", 1.0, 0.3333, 0.2238], ["H", 0.3333, 1.0, 0.2445], ["H", 0.1667, 0.1667, 0.2445], ["H", 0.3333, 0.5, 0.2445], ["H", 0.5, 0.8333, 0.2445], ["H", 0.6667, 0.6667, 0.2445], ["H", 0.6667, 0.1667, 0.2445], ["H", 0.8333, 0.5, 0.2445], ["H", 0.0, 0.8333, 0.2445], ["H", 1.0, 0.3333, 0.2445], ["Al", 0.724, 0.3472, 0.898], ["O", 0.3379, 0.6804, 0.6096], ["Ca", 0.9968, 0.8173, 0.9349], ["Ca", 0.3695, 0.0884, 0.8153], ["Al", 0.8375, 0.5619, 0.7836], ["O", 0.3599, 0.3907, 0.8591], ["O", 0.6613, 0.1895, 0.9169], ["O", 0.6681, 0.8846, 0.7917], ["O", 0.6979, 0.5938, 0.7852], ["O", 0.464, 0.9354, 0.6457], ["O", 0.4568, 0.6836, 0.6605], ["Al", 0.2239, 0.9087, 0.873], ["O", 0.6367, 0.4259, 0.7009], ["Al", 0.8067, 0.5753, 0.7023], ["O", 0.536, 0.2976, 0.8351], ["O", 0.9669, 0.4764, 0.6058], ["O", 0.4369, 0.3268, 0.6562], ["Ca", 0.6651, 0.0205, 0.8893], ["Ca", 0.7431, 0.5036, 0.849], ["Ca", 0.6549, 0.2676, 0.7969], ["O", 0.2736, 0.8187, 0.8945], ["Ca", 0.636, 0.7038, 0.8179], ["O", 0.57, 0.3611, 0.8913], ["O", 0.3075, 0.1677, 0.9629], ["Ca", 0.3572, 0.8725, 0.939], ["Ca", 0.026, 0.8387, 0.817], ["Al", 0.9262, 0.4265, 0.7384], ["O", 0.7004, 0.8517, 0.9634], ["O", 0.8232, 0.1804, 0.8053], ["O", 0.1629, 0.0561, 0.8048], ["O", 0.4944, 0.1423, 0.6824], ["O", 0.1856, 0.3149, 0.609], ["O", 0.8488, 0.6853, 0.609], ["O", 0.0807, 0.9122, 0.8909], ["O", 0.8131, 0.145, 0.9621], ["O", 0.6557, 0.9003, 0.731], ["O", 0.4747, 0.5827, 0.7417], ["O", 0.1293, 0.8301, 0.7325], ["O", 0.9992, 0.0225, 0.9603], ["Al", 0.8312, 0.0023, 0.9475], ["O", 0.1939, 0.6727, 0.6585], ["O", 0.7097, 0.9622, 0.8484], ["O", 0.0637, 0.1325, 0.8645], ["Ca", 0.5191, 0.9321, 0.7604], ["Ca", 0.3614, 0.7878, 0.8196], ["O", 0.8378, 0.6503, 0.9631], ["O", 0.3173, 0.1102, 0.8726], ["O", 0.5048, 0.8272, 0.9099], ["O", 0.1988, 0.2028, 0.9155], ["Ca", 0.2267, 0.146, 0.7616], ["O", 0.8026, 0.3839, 0.651], ["O", 0.8077, 0.3458, 0.869], ["Al", 0.5084, 0.9878, 0.6808], ["O", 0.1277, 0.9291, 0.6575], ["O", 0.1496, 0.4247, 0.8432], ["O", 0.5009, 0.4943, 0.9606], ["O", 0.3977, 0.5819, 0.8102], ["Ca", 0.7007, 0.7633, 0.7573], ["O", 0.956, 0.9657, 0.754], ["Ca", 0.7517, 0.2818, 0.6908], ["Ca", 0.4783, 0.1548, 0.6341], ["O", 0.8025, 0.1684, 0.6087], ["Ca", 0.8657, 0.9177, 0.8695], ["Al", 0.9593, 0.859, 0.6706], ["Al", 0.1606, 0.0952, 0.8869], ["Al", 0.1645, 0.1779, 0.9503], ["O", 0.8854, 0.2538, 0.7304], ["O", 0.3488, 0.6881, 0.9633], ["O", 0.3909, 0.8632, 0.7036], ["Al", 0.4693, 0.2923, 0.6896], ["Ca", 0.4839, 0.3233, 0.9362], ["O", 0.102, 0.5577, 0.7464], ["Ca", 0.2489, 0.0024, 0.6985], ["Ca", 0.8431, 0.0408, 0.7093], ["O", 0.8263, 0.4962, 0.9175], ["O", 0.5287, 0.5071, 0.6066], ["O", 0.4545, 0.2146, 0.7744], ["Ca", 0.1618, 0.5066, 0.9457], ["O", 0.691, 0.0561, 0.6802], ["O", 0.2672, 0.5533, 0.9071], ["O", 0.6596, 0.3175, 0.606], ["Ca", 0.6652, 0.4943, 0.637], ["Al", 0.845, 0.8408, 0.6174], ["O", 0.7957, 0.4263, 0.7594], ["O", 0.163, 0.835, 0.9606], ["Ca", 0.1556, 0.2335, 0.8217], ["Al", 0.3328, 0.5225, 0.8425], ["Al", 0.6893, 0.0136, 0.8157], ["O", 0.3944, 0.6864, 0.858], ["O", 0.0046, 0.7097, 0.7802], ["Al", 0.3584, 0.7459, 0.6433], ["O", 0.8434, 0.4787, 0.8136], ["O", 0.1528, 0.3173, 0.9638], ["Al", 0.4477, 0.2932, 0.8643], ["O", 0.1523, 0.2915, 0.7774], ["O", 0.6949, 0.8376, 0.6051], ["Ca", 0.1514, 0.3494, 0.8851], ["O", 0.8295, 0.9884, 0.9127], ["Ca", 0.6935, 0.9726, 0.6382], ["O", 0.9921, 0.9816, 0.6035], ["O", 0.8662, 0.6715, 0.6715], ["Ca", 0.0028, 0.6318, 0.6393], ["O", 0.5203, 0.0393, 0.9644], ["O", 0.3028, 0.7767, 0.7748], ["O", 0.9952, 0.9438, 0.7018], ["Ca", 0.5061, 0.7194, 0.7054], ["Al", 0.9765, 0.8521, 0.7326], ["Ca", 0.5491, 0.4187, 0.749], ["Al", 0.6746, 0.174, 0.9515], ["Ca", 0.1644, 0.121, 0.6301], ["O", 0.8216, 0.69, 0.7282], ["Al", 0.1409, 0.7248, 0.7602], ["Ca", 0.9328, 0.3632, 0.8333], ["O", 0.5325, 0.0181, 0.8087], ["Ca", 0.1626, 0.6708, 0.7017], ["Ca", 0.9276, 0.1477, 0.7688], ["Ca", 0.3625, 0.486, 0.6329], ["Ca", 0.5226, 0.6833, 0.9391], ["Al", 0.3561, 0.7156, 0.8905], ["O", 0.9747, 0.488, 0.9651], ["O", 0.3204, 0.109, 0.6044], ["O", 0.2222, 0.8664, 0.8392], ["O", 0.3456, 0.2245, 0.7155], ["Al", 0.8339, 0.4982, 0.952], ["O", 0.684, 0.3339, 0.9639], ["O", 0.8499, 0.8973, 0.6511], ["O", 0.9167, 0.5031, 0.7069], ["Al", 0.818, 0.3297, 0.6189], ["O", 0.8216, 0.7363, 0.8434], ["Ca", 0.2879, 0.5232, 0.7689]]}, "definitions": "The barrier for holes is the channel's valence edge less the insulator's, and that for electrons is the insulator's conduction edge less the channel's. By our own rule, the glass's valence edge passes over one filled level for every 20 anions, which in oxides usually puts it 0.2 to 0.7 eV under the highest, and with nitrogen can put it further. Its conduction edge passes over up to as many empty levels that are spread over fewer than ten atoms.", "run_times": ["r²SCAN and HSE06 on the channel's crystal (4 atoms): 11 s on 16 vCPUs (Intel Xeon).", "melt, quench and vibrations of the glass with PET-MAD, 6 runs (121 atoms): 2,445 to 3,901 s each on 4 vCPUs (AMD EPYC).", "r²SCAN relaxation of the glass in the DFT code, 6 runs (121 atoms): 90 to 848 s each on 16 vCPUs (AMD EPYC).", "levels of the glass in the DFT code, once with HSE06 and twice with dielectric-dependent PBE0, 6 runs (121 atoms): 281 to 535 s each on 16 vCPUs (AMD EPYC, Intel Xeon).", "melt and quench of the insulator on the channel with PET-MAD, 10 runs (298 atoms): 1,036 to 2,084 s each on 16 vCPUs (AMD EPYC, Intel Xeon).", "r²SCAN relaxation of the stack in the DFT code, 10 runs (388 atoms): 437 to 1,023 s each on 16 vCPUs (Intel Xeon)."]}